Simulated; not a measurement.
{"formula": "NH4AlCl4", "space_group": "I4_1/a", "property": "spin–orbit splittings at the band edges", "method": {"name": "r²SCAN with spin–orbit coupling", "program": "dft", "known_error": "In our tests on 11 semiconductors with no atom heavier than tellurium, r²SCAN's split-off energies were typically 5% under the measured ones (in Carrier and Wei, arXiv:cond-mat/0403409), while its gaps are usually too narrow, and its spin splittings have had only one test against measurement (Sakano et al., arXiv:1205.3005)."}, "notes": ["The bands, and so the gap, were made self-consistent with spin–orbit coupling, with no atom moved.", "The crystal has an inversion, which with time reversal keeps every level twofold, so no band's spins are split.", "Coordinates of k are in the reciprocal axes of the conventional cell.", "The remaining notes are on the crystal's structure and ground state.", "In a crystal of molecules, the gap in r²SCAN+rVV10 was typically 35 to 45% narrower than by G₀W₀ in our tests."], "values": {"r²SCAN_gap_without_the_coupling_eV": 5.98, "r²SCAN_gap_with_the_coupling_eV": 5.98, "valence_top_at": "near k = (0.17, 0.14, 0.03)", "conduction_bottom_at": "Γ", "valence_spin_splitting_meV": 0, "valence_spin_splitting_coefficient_α_eV_Å": 0, "conduction_spin_splitting_meV": 0, "conduction_spin_splitting_coefficient_α_eV_Å": 0}, "structure": {"origin_choice": 2, "cell": {"a": 6.709, "c": 15.291}, "sites": [["N", "4a", 0, 0.25, 0.125], ["H", "16f", 0.0248, 0.1282, 0.164], ["Al", "4b", 0, 0.25, 0.625], ["Cl", "16f", 0.1321, 0.4826, 0.7026]], "relaxed_in": "r²SCAN+rVV10", "starting_structure": "a calculated one, made by putting other elements into a structure from the Materials Project or the Crystallography Open Database and relaxing it with the learned potential PET-OMat"}, "ground_state": {"method": "r²SCAN+rVV10", "program": "dft", "energy_above_hull_meV_per_atom": 0, "magnetic_order": "none"}, "notes_on_the_results": {"notes": ["Without the coupling, neither edge is a threefold level that lies clear of the other bands, so no split-off energy is given."]}, "run_times": {"this_property": ["r²SCAN single point, 2 runs (20 atoms): 10 s (32 k-points) and 18 s (128 k-points) on 4 vCPUs (Intel Xeon).", "r²SCAN single point with band energies (20 atoms, 32 k-points, bands at 35 k-points): 7 s on 16 vCPUs (Intel Xeon).", "r²SCAN single point with band energies (20 atoms, 32 k-points, bands at 13 k-points): 20 s on 4 vCPUs (Intel Xeon).", "r²SCAN+SOC single point with band energies (20 atoms, 32 k-points, with a search for the band edges over many further k-points): 15 s on 16 vCPUs (Intel Xeon).", "Together these used 9.1 vCPU-minutes."]}}